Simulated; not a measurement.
{"formula": "Ca3YMn4O12", "space_group": "Pm", "property": "magnetic ground state among collinear orders", "method": {"name": "r²SCAN+U (U = 1.7 eV on Mn)", "program": "dft", "known_error": "On oxides and halides with a U in our tests, it told rightly whether a magnet has a net moment or is an antiferromagnet in 158 of 184, missed measured ordered moments by 0.3 μB on average, and gave an order to 10 of 11 that really have none. Its competing phases and elements may have used one too. Put on one zero, their energies agreed within 0.13 meV per atom in nine of ten, but about one magnetic run in fifty ended in another state."}, "notes": ["The moments are spins alone, and a site's is that within a sphere whose radius is about 0.4 of its atom's shortest bond.", "A label such as Mn1 counts that element's sites, in the structure's order.", "The polarisation is averaged over about 0.1 eV."], "caution": "Some of these results are doubtful; see the notes after them.", "values": {"magnetic_order": "ferromagnetic", "kind_of_order_is_decided_in_this_method": true, "net_moment_μB_per_formula_unit": 13.0, "magnetisation_T": 0.72, "site_moments_μB": {"Mn1": 2.88, "Mn2": 2.88}, "spin_polarisation_at_fermi_level_percent": 100, "whole_band_gap_of_the_insulating_spin_eV": 3.13, "list_of_orders": [{"order": "parallel spins", "energy_meV_per_magnetic_atom": 0}, {"order": "spins opposed in all of the Mn2–Mn2 pairs at 3.71 Å, all of the Mn1–Mn1 pairs at 3.71 Å, none of the Mn1–Mn2 pairs at 3.73 Å, none of the Mn1–Mn1 pairs at 3.76 Å and none of the Mn1–Mn2 pairs at 3.78 Å", "energy_meV_per_magnetic_atom": 14.5}, {"order": "spins opposed in none of the Mn2–Mn2 pairs at 3.71 Å, none of the Mn1–Mn1 pairs at 3.71 Å, none of the Mn1–Mn2 pairs at 3.73 Å, all of the Mn1–Mn1 pairs at 3.76 Å and none of the Mn1–Mn2 pairs at 3.78 Å", "energy_meV_per_magnetic_atom": 16.5}, {"order": "spins opposed in all of the Mn2–Mn2 pairs at 3.71 Å, all of the Mn1–Mn1 pairs at 3.71 Å, all of the Mn1–Mn2 pairs at 3.73 Å, all of the Mn1–Mn1 pairs at 3.76 Å and all of the Mn1–Mn2 pairs at 3.78 Å", "energy_meV_per_magnetic_atom": 138}]}, "structure": {"cell": {"a": 5.276, "b": 7.471, "c": 5.371, "beta": 90.36}, "sites": [["Ca", "1a", 0, 0, 0], ["Ca", "1a", 0.4805, 0, 0.4981], ["Ca", "1b", 0.501, 0.5, 0.5889], ["Y", "1b", 0.9812, 0.5, 0.0982], ["Mn", "2c", 0.4899, 0.2484, 0.0427], ["Mn", "2c", 0.9927, 0.2483, 0.5466], ["O", "1a", 0.5666, 0, 0.0642], ["O", "1a", 0.9131, 0, 0.5614], ["O", "1b", 0.0677, 0.5, 0.5233], ["O", "1b", 0.4059, 0.5, 0.0256], ["O", "2c", 0.1958, 0.2169, 0.2493], ["O", "2c", 0.2854, 0.2105, 0.7513], ["O", "2c", 0.7065, 0.2967, 0.3272], ["O", "2c", 0.7869, 0.2945, 0.8378]], "relaxed_in": "r²SCAN+U (U = 1.7 eV on Mn)", "starting_structure": "a guess, made by putting other elements into another crystal's structure, and relaxing or resizing it with learned potentials"}, "ground_state": {"method": "r²SCAN+U", "program": "dft", "energy_above_hull_meV_per_atom": 2}, "notes_on_the_results": {"notes": ["By their coarse meshes of k-points, the list's energies can be several meV off.", "The pairs that O bridges at over 140° are Mn–O–Mn at 3.71 to 3.78 Å (151 to 155°).", "This is the lowest state found from 33 collinear starts. The list's distances and energies, per Mn, are from rougher runs with fewer k-points, on the structure relaxed from parallel spins. With the two compared states relaxed and with the full k-points, the best other state of short period (spins opposed in all of the Mn2–Mn2 pairs at 3.71 Å, all of Mn1–Mn1 at 3.71 Å, none of Mn1–Mn2 at 3.73 Å, all of Mn1–Mn1 at 3.76 Å and none of Mn1–Mn2 at 3.78 Å) lies 14.9 meV per Mn higher. An order that turns over less often, as with two layers up and two down, lies closer to parallel spins, at +11.7 meV per Mn with the full k-points, but isn't counted as the best other state. The list leaves out further states, from +21 up.", "The electrons with a U may settle in several states, and this is the lowest that a search found in this cell.", "The ground state's Fermi level lies about 0.6 eV above a gap of about 0.8 eV, with 1 electron between them for every 20 atoms. It is a half-metal, with its gap in the minority spin.", "The crystal comes out as a metal with its U, which suits insulators: a U favours moments, and an order of charges or orbitals that would open a gap can be missed."]}}